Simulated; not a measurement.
{"formula": "La5Ag5Zn2", "space_group": "C2/m", "property": "Bader charges", "method": {"name": "r²SCAN, with Bader's analysis of the density", "program": "our DFT code", "known_error": "In our tests on over 100 crystals, our DFT code's and VASP's mean charges of an element differed by 0.01 e in the median, and by about 0.3 e at most, in perchlorates, where our DFT code's match a calculation with all the electrons."}, "notes": ["Sites are numbered by element in the order of the structure's list, and are given only where an element's atoms differ by 0.05 e or more.", "A Bader charge is not an oxidation state: in a salt it's usually smaller, and in an alloy it also counts how the atoms share the space.", "Our own script averages the atoms' charges, and gives any maximum of the density on a bond between two like atoms of a non-metal or metalloid to those atoms.", "Electrons between the atoms, as in an electride, count as an atom's unless the density has a maximum there."], "structure": {"cell": {"a": 16.455, "b": 4.459, "c": 11.671, "beta": 132.24}, "sites": [["La", "2a", 0, 0, 0], ["La", "4i", 0.0979, 0, 0.4085], ["La", "4i", 0.2005, 0, 0.8152], ["Ag", "2d", 0, 0.5, 0.5], ["Ag", "4i", 0.2595, 0, 0.3375], ["Ag", "4i", 0.4357, 0, 0.1527], ["Zn", "4i", 0.3538, 0, 0.7369]], "relaxed_in": "r²SCAN", "starting_structure": "a calculated one from the Alexandria database"}, "values": {"mean_charges_e": {"La": 1.34, "Ag": -1.12, "Zn": -0.56}, "charges_of_unlike_sites_e": {"La1": 1.4, "La2": 1.34, "La3": 1.32, "Ag1": -1.0, "Ag2": -1.0, "Ag3": -1.3}, "mean_basin_volumes_Å3": {"La": 25.5, "Ag": 29.5, "Zn": 21.0}}, "ground_state": {"method": "r²SCAN", "program": "our DFT code", "energy_above_hull_meV_per_atom": 52, "magnetic_order": "none"}, "run_times": {"this_property": ["Our DFT code, r²SCAN single point with Bader charges (12 atoms, 288 k-points): 43 s on 16 vCPUs (Intel Xeon)."]}}